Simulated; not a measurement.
{"material": "Hf0.5Zr0.5O2 with Pb on 9.38% of the cation sites and compensating vacancies on 4.69% of the O sites, stress-free", "series": ["Hf0.5Zr0.5O2 with 3 X on cation sites and 3 anion vacancies, in a cell of 32 formula units, stress-free: the element X changes", "Hf0.5Zr0.5O2 with n Pb on cation sites and n anion vacancies, in a cell of 32 formula units, stress-free: the number n changes", "Fluorite oxides with 3 Pb on cation sites and 3 anion vacancies, in a cell of 32 formula units, stress-free: the host changes"], "method": "Plane-wave PAW DFT in our DFT code, with static nuclei, in a neutral periodic cell of 32 formula units, Zr15Hf14Pb3O61. Structures were searched with the learned potential PET-MAD, which also proposed the steps, and relaxed on r²SCAN+rVV10's forces at the k-point (¼, ¼, ¼). Values in r²SCAN, PBEsol and LDA are each relaxed again in that functional, on its own lattice, and HSE06's are single points on the r²SCAN+rVV10 structures. Energies, gaps and charges are taken on four k-points that include Γ, after a search for lower electronic states, which also tries spin in the main method, and in the others if the gap is narrow. A gap is between the last filled and the first empty level there, a defect's included. The smooth cutoff is centred at 570 eV, or 510 eV in HSE06. The cell's edges are free and its angles held, but for the monoclinic phase's own. The polar phase's long axis is a, its polar and spacer layers alternate along b, and its polar axis is c. Space groups are those of the pure oxides. Each phase was tested for a plateau by relaxing its atoms further, towards 0.001 eV/Å, and then its cell if they moved, and any fall of over 0.5 meV per formula unit was kept. The cations are in one fixed quasi-random arrangement. Coordinations are Hoppe's effective ones, with their weighted bond lengths. PET-MAD tried each compensating vacancy or guest anion on each site in turn, separately in each stress-free phase. With several such vacancies that reaches only a few of their arrangements, so a phase's lowest one may lie several to tens of meV per formula unit under the one that is given. The search for the tetragonal phase leans against forms in which Hf and Zr lose their eighth bond, and of two searches for a sevenfold phase, one that keeps it whole is preferred to one that half collapses. Two cells' levels are lined up by the mean electrostatic potential at their O atoms. There is no vibrational, surface or interface energy.", "known_errors": ["The checks against measurements give mean differences, for r²SCAN+rVV10 unless another method is named. Our marks were set beforehand. A value's is in brackets, and changes between compositions or stresses have to be within 50% of their size, with 80% going the right way.", "The polar phase's lattice constants, against measured ones of HfO2 with Ce, Y or Zr and of ZrO2: 0.6% off on 16 values (mark 1%). This met our marks.", "The HSE06 gap, against a film of Hf0.5Zr0.5O2: 6% too high on 1 value (mark 10%). This met our marks.", "The tetragonal phase's energy over the monoclinic's at 0 K, against the heats of that change in hot HfO2 and ZrO2: 28% too high on 2 values (mark 30%); the change is 98% off. This missed our marks.", "Whether the dopants with which one lab found a high remanent polarisation (Y, La, Sr, Ba, Nd, Sm and Er) favour polar over monoclinic HfO2, at 6.25%, more than those with a low one (Al, Ga, In, Mg, Co and Ni): 42 of 42 pairs go the right way. This met our marks. The order within either group wasn't tested.", "Which way HfO2's phases move with more Y, Sr, Ba, Mg or Ce, against experiment: 5 of 6 go the right way. This met our marks. The wrong one is Mg's.", "Other dopants weren't checked, nor the effects of vacancies or strain.", "VASP's r²SCAN+rVV10 differs by 6% on 23 energies (of 36 meV per formula unit on average).", "In undoped crystals, on 33 energies (of 47 meV per formula unit on average), the differences from the RPA are 6% for r²SCAN+rVV10, 33% for r²SCAN, 13% for PBEsol, 35% for LDA and 50% for HSE06.", "A doped cell's stress-free phases are searched twice, the second time harder. So a lower form may remain.", "Another quasi-random arrangement of the dopants changed 84 energies between phases by 24% on average, and 28 meV per formula unit at most."], "doubts": ["Some of these results are doubtful; see the notes after them."], "energy_over_the_polar_phase_meV_per_formula_unit": {"monoclinic (P2₁/c)": {"r²SCAN+rVV10": 1.5, "r²SCAN": -13.6, "PBEsol": -14.8, "LDA": -2.2, "HSE06": -26.4, "methods_agree_on_the_sign": "too close to tell"}, "antipolar orthorhombic (Pbca)": {"r²SCAN+rVV10": -11.2, "r²SCAN": -6.7, "PBEsol": -9.1, "LDA": -11.9, "HSE06": -3.5, "methods_agree_on_the_sign": "yes"}, "tetragonal (P4₂/nmc)": {"r²SCAN+rVV10": -15.2, "r²SCAN": -15.2, "PBEsol": -20.4, "LDA": -26.2, "HSE06": -20.7, "methods_agree_on_the_sign": "yes"}}, "lowest_of_these": {"r²SCAN+rVV10": "tetragonal", "r²SCAN": "tetragonal or monoclinic (within 2 meV)", "PBEsol": "tetragonal", "LDA": "tetragonal", "HSE06": "monoclinic"}, "r²SCAN+rVV10_over_the_polar_phase_in_two_other_quasi_random_arrangements_searched_once_meV_per_formula_unit": [{"monoclinic": -16.4, "antipolar": -32.5, "tetragonal": -45.4}, {"monoclinic": -31.7, "antipolar": -28.8, "tetragonal": -59.2}], "changes": {"from": "Hf0.5Zr0.5O2, stress-free", "the monoclinic (P2₁/c) phase's energy over the polar phase's, in meV per formula unit": {"r²SCAN+rVV10": 40.4, "r²SCAN": 42.1, "PBEsol": 41.6, "LDA": 42.0, "HSE06": 39.2, "methods_agree_on_the_sign": "yes"}, "the antipolar orthorhombic (Pbca) phase's energy over the polar phase's, in meV per formula unit": {"r²SCAN+rVV10": 5.6, "r²SCAN": 6.3, "PBEsol": 4.9, "LDA": 4.0, "HSE06": 7.0, "methods_agree_on_the_sign": "yes"}, "the tetragonal (P4₂/nmc) phase's energy over the polar phase's, in meV per formula unit": {"r²SCAN+rVV10": -69.1, "r²SCAN": -71.6, "PBEsol": -70.9, "LDA": -65.4, "HSE06": -74.9, "methods_agree_on_the_sign": "yes"}, "the polar phase's gap, in eV": {"r²SCAN+rVV10": -1.31, "r²SCAN": -1.26, "PBEsol": -1.21, "LDA": -1.27, "HSE06": -1.69, "methods_agree_on_the_sign": "yes"}, "the polar phase's last filled and first empty levels, in eV": {"HSE06": [0.76, -0.93]}}, "phases": {"polar orthorhombic (Pca2₁)": {"search": "PET-MAD relaxed 427 starts, of which 152 kept this phase, and r²SCAN+rVV10 refined 11.", "r²SCAN+rVV10": {"a_b_c_A": [5.3, 5.033, 5.127], "volume_per_cation_site_A3": 34.19, "by_element": {"Pb": {"coordination": 5.6, "bond_A": 2.426, "bader_charge_e": 1.36}, "Hf": {"coordination": 6.4, "bond_A": 2.115, "bader_charge_e": 2.71}, "Zr": {"coordination": 6.4, "bond_A": 2.138, "bader_charge_e": 2.68}, "O": {"coordination": 3.2, "bond_A": 2.132, "bader_charge_e": -1.35}}, "mean_anion_shifts_from_fluorite_A": {"tetragonal_along_a": 0.36, "polar_along_c": 0.275, "antipolar_along_c": 0.283}, "rms_shift_from_the_pure_phase_A": 0.18}, "r²SCAN": {"a_b_c_A": [5.319, 5.051, 5.145]}, "PBEsol": {"a_b_c_A": [5.291, 5.032, 5.124]}, "LDA": {"a_b_c_A": [5.242, 4.989, 5.078]}, "gap_eV": {"r²SCAN+rVV10": 3.27, "r²SCAN": 3.32, "PBEsol": 2.82, "LDA": 2.78, "HSE06": 4.03}, "lowest_sites_found": [{"what": "anion vacancy", "bonded_sites": ["Hf", "Pb", "Zr"], "nearest_dopant_A": 2.0, "nearest_vacancy_A": 2.8}, {"what": "anion vacancy", "bonded_sites": ["Hf", "Hf", "Pb"], "nearest_dopant_A": 2.0, "nearest_vacancy_A": 2.8}, {"what": "anion vacancy", "bonded_sites": ["Hf", "Pb", "Zr"], "nearest_dopant_A": 2.0, "nearest_vacancy_A": 7.0}]}, "monoclinic (P2₁/c)": {"search": "PET-MAD relaxed 259 starts, of which 215 kept this phase, and r²SCAN+rVV10 refined 7.", "r²SCAN+rVV10": {"a_b_c_A": [5.322, 5.164, 5.172], "angles_deg": [90.0, 90.0, 97.3], "volume_per_cation_site_A3": 35.24, "by_element": {"Pb": {"coordination": 5.2, "bond_A": 2.417, "bader_charge_e": 1.38}, "Hf": {"coordination": 6.3, "bond_A": 2.112, "bader_charge_e": 2.71}, "Zr": {"coordination": 6.4, "bond_A": 2.134, "bader_charge_e": 2.68}, "O": {"coordination": 3.2, "bond_A": 2.131, "bader_charge_e": -1.35}}}, "r²SCAN": {"a_b_c_A": [5.358, 5.184, 5.189], "angles_deg": [90.0, 90.0, 98.0]}, "PBEsol": {"a_b_c_A": [5.332, 5.164, 5.179], "angles_deg": [90.0, 90.0, 98.2]}, "LDA": {"a_b_c_A": [5.264, 5.119, 5.131], "angles_deg": [90.0, 90.0, 97.6]}, "gap_eV": {"r²SCAN+rVV10": 3.31, "r²SCAN": 3.2, "PBEsol": 2.72, "LDA": 2.85, "HSE06": 4.02}, "last_filled_and_first_empty_levels'_shifts_from_the_polar_phase_eV": {"HSE06": [0.21, 0.2]}, "lowest_sites_found": [{"what": "anion vacancy", "bonded_sites": ["Hf", "Pb", "Zr"], "nearest_dopant_A": 2.1, "nearest_vacancy_A": 3.0}, {"what": "anion vacancy", "bonded_sites": ["Hf", "Pb", "Zr"], "nearest_dopant_A": 2.0, "nearest_vacancy_A": 4.8}, {"what": "anion vacancy", "bonded_sites": ["Hf", "Hf", "Pb", "Pb"], "nearest_dopant_A": 2.2, "nearest_vacancy_A": 3.0}]}, "antipolar orthorhombic (Pbca)": {"search": "PET-MAD relaxed 307 starts, of which 221 kept this phase, and r²SCAN+rVV10 refined 7.", "r²SCAN+rVV10": {"a_b_c_A": [5.282, 4.995, 5.137], "volume_per_cation_site_A3": 33.88, "by_element": {"Pb": {"coordination": 5.5, "bond_A": 2.425, "bader_charge_e": 1.36}, "Hf": {"coordination": 6.4, "bond_A": 2.116, "bader_charge_e": 2.71}, "Zr": {"coordination": 6.6, "bond_A": 2.145, "bader_charge_e": 2.68}, "O": {"coordination": 3.3, "bond_A": 2.136, "bader_charge_e": -1.35}}}, "r²SCAN": {"a_b_c_A": [5.294, 5.017, 5.154]}, "PBEsol": {"a_b_c_A": [5.274, 4.994, 5.132]}, "LDA": {"a_b_c_A": [5.232, 4.95, 5.085]}, "gap_eV": {"r²SCAN+rVV10": 3.26, "r²SCAN": 3.3, "PBEsol": 2.83, "LDA": 2.81, "HSE06": 4.0}, "last_filled_and_first_empty_levels'_shifts_from_the_polar_phase_eV": {"HSE06": [0.06, 0.04]}, "lowest_sites_found": [{"what": "anion vacancy", "bonded_sites": ["Hf", "Pb", "Zr"], "nearest_dopant_A": 2.0, "nearest_vacancy_A": 2.8}, {"what": "anion vacancy", "bonded_sites": ["Hf", "Hf", "Pb"], "nearest_dopant_A": 2.0, "nearest_vacancy_A": 2.8}, {"what": "anion vacancy", "bonded_sites": ["Hf", "Hf", "Pb"], "nearest_dopant_A": 2.0, "nearest_vacancy_A": 6.5}]}, "tetragonal (P4₂/nmc)": {"search": "PET-MAD relaxed 371 starts, of which 258 kept this phase, and r²SCAN+rVV10 refined 18.", "r²SCAN+rVV10": {"a_b_c_A": [5.206, 5.145, 5.104], "volume_per_cation_site_A3": 34.18, "by_element": {"Pb": {"coordination": 6.0, "bond_A": 2.471, "bader_charge_e": 1.4}, "Hf": {"coordination": 6.4, "bond_A": 2.119, "bader_charge_e": 2.72}, "Zr": {"coordination": 6.7, "bond_A": 2.153, "bader_charge_e": 2.69}, "O": {"coordination": 3.3, "bond_A": 2.144, "bader_charge_e": -1.35}}, "rms_shift_from_the_pure_phase_A": 0.4, "share_of_Hf_and_Zr_with_eight_bonds_of_those_that_vacancies_allow": 0.39}, "r²SCAN": {"a_b_c_A": [5.227, 5.159, 5.116]}, "PBEsol": {"a_b_c_A": [5.196, 5.139, 5.099]}, "LDA": {"a_b_c_A": [5.143, 5.096, 5.06]}, "gap_eV": {"r²SCAN+rVV10": 3.53, "r²SCAN": 3.57, "PBEsol": 3.14, "LDA": 3.1, "HSE06": 4.33}, "last_filled_and_first_empty_levels'_shifts_from_the_polar_phase_eV": {"HSE06": [0.27, 0.57]}, "lowest_sites_found": [{"what": "anion vacancy", "bonded_sites": ["Hf", "Pb", "Zr", "Zr"], "nearest_dopant_A": 2.1, "nearest_vacancy_A": 4.5}, {"what": "anion vacancy", "bonded_sites": ["Hf", "Hf", "Pb", "Pb"], "nearest_dopant_A": 2.1, "nearest_vacancy_A": 3.3}, {"what": "anion vacancy", "bonded_sites": ["Hf", "Hf", "Hf", "Zr"], "nearest_dopant_A": 4.1, "nearest_vacancy_A": 3.3}]}, "non-polar orthorhombic (Pbcn)": {"search": "PET-MAD relaxed 515 starts, of which 81 kept this phase, and r²SCAN+rVV10 refined 5.", "not_found": "In r²SCAN+rVV10 it relaxed to a structure nearer to the polar phase. It ended 0.20 Å rms from the pure polar phase, with 0 atoms over 0.7 Å from its sites, and 12% of the way to another variant of it. That end lies at +25.6 meV per formula unit from the polar phase."}}, "r²SCAN+rVV10_structure_of_the_polar_phase": {"cell_A": [[10.6, 0.0, 0.0], [0.0, 10.065, 0.0], [0.0, 0.0, 10.254]], "fractional_positions": {"Pb": "0.9947 0.9734 0.9968; 0.2510 0.4884 0.2458; 0.4990 0.4863 0.4986", "Hf": "0.0137 0.0113 0.4992; 0.9800 0.2466 0.7534; 0.0198 0.5111 0.4987; 0.9897 0.7411 0.2543; 0.2509 0.2405 0.5175; 0.2649 0.7490 0.4967; 0.5080 0.2317 0.2396; 0.4834 0.2431 0.7589; 0.5126 0.5125 0.9956; 0.4852 0.7494 0.2514; 0.7352 0.0154 0.7482; 0.7698 0.2502 0.0008; 0.7737 0.2457 0.5015; 0.7510 0.7385 0.0101", "Zr": "0.9865 0.2455 0.2485; 0.0165 0.5202 0.0018; 0.9866 0.7382 0.7327; 0.2378 0.0181 0.2574; 0.2336 0.0058 0.7496; 0.2543 0.2363 0.9857; 0.2326 0.5155 0.7472; 0.2709 0.7456 0.0006; 0.5167 0.0076 0.9996; 0.5210 0.0153 0.5060; 0.4855 0.7412 0.7447; 0.7439 0.0099 0.2497; 0.7352 0.5121 0.2546; 0.7343 0.5125 0.7558; 0.7620 0.7418 0.4991", "O": "0.1513 0.1668 0.1411; 0.1138 0.1534 0.3843; 0.1271 0.1459 0.6313; 0.1138 0.1524 0.8749; 0.0492 0.4174 0.1762; 0.1957 0.4180 0.4599; 0.0655 0.4157 0.6843; 0.1844 0.4179 0.9368; 0.1269 0.6665 0.1180; 0.1148 0.6477 0.3767; 0.1314 0.6518 0.6194; 0.1141 0.6517 0.8683; 0.0733 0.9208 0.2093; 0.1884 0.9262 0.4413; 0.0652 0.9120 0.6804; 0.1975 0.9091 0.9207; 0.3910 0.1273 0.1220; 0.3680 0.1687 0.3712; 0.3842 0.1142 0.6215; 0.3652 0.1070 0.8715; 0.3186 0.3426 0.6878; 0.4283 0.3407 0.9418; 0.3994 0.6292 0.1131; 0.3615 0.6401 0.3660; 0.3728 0.6174 0.6258; 0.3675 0.6074 0.8718; 0.3258 0.8636 0.1662; 0.4267 0.8737 0.4124; 0.3241 0.8502 0.6708; 0.4433 0.8458 0.9194; 0.6416 0.1456 0.1240; 0.6197 0.1478 0.3760; 0.6354 0.1566 0.6274; 0.6118 0.1450 0.8786; 0.5436 0.4146 0.1875; 0.6943 0.4043 0.4216; 0.5683 0.4146 0.7171; 0.6863 0.4215 0.9453; 0.6332 0.6413 0.1273; 0.6214 0.6587 0.3720; 0.6358 0.6449 0.6293; 0.6144 0.6505 0.8788; 0.5780 0.9117 0.1730; 0.6878 0.9160 0.4304; 0.5717 0.9141 0.6755; 0.6999 0.9140 0.9287; 0.8858 0.1174 0.1238; 0.8687 0.1088 0.3759; 0.8850 0.1088 0.6243; 0.8534 0.1275 0.8649; 0.8095 0.3430 0.1813; 0.9402 0.3433 0.4318; 0.8171 0.3480 0.6755; 0.9274 0.3587 0.9224; 0.8801 0.6132 0.1244; 0.8685 0.6087 0.3737; 0.8843 0.6052 0.6214; 0.8672 0.6426 0.8776; 0.8271 0.8478 0.1712; 0.9343 0.8416 0.4337; 0.8206 0.8468 0.6838"}}, "notes_on_the_results": {"doubts": ["The cell that is listed as tetragonal is so only on average. It has distorted with the cell's own period, and only 39% of the Hf and Zr that could have eight bonds keep them. An undistorted tetragonal phase would lie higher."]}, "run_times": ["one phase's search with PET-MAD, and its r²SCAN+rVV10 relaxations in our DFT code, 20 runs (93 atoms): 732 to 10,919 s each on 8 vCPUs (AMD EPYC, Intel Xeon).", "tighter r²SCAN+rVV10 relaxations of the phases in our DFT code, 12 runs (93 atoms): 67 to 449 s each on 8 vCPUs (AMD EPYC, Intel Xeon).", "r²SCAN+rVV10 single points in our DFT code, with a search for lower electronic states and Bader charges (93 atoms): 631 s on 16 vCPUs (AMD EPYC).", "the phases, bands and saddle relaxed again in r²SCAN, in our DFT code, with steps from PET-MAD (93 atoms): 1,928 s on 8 vCPUs (AMD EPYC).", "tighter r²SCAN relaxations of the phases in our DFT code (93 atoms): 237 s on 8 vCPUs (AMD EPYC).", "r²SCAN single points in our DFT code, with a search for lower electronic states (93 atoms): 480 s on 16 vCPUs (AMD EPYC).", "the phases, bands and saddle relaxed again in PBEsol, in our DFT code, with steps from PET-MAD (93 atoms): 1,029 s on 8 vCPUs (AMD EPYC).", "tighter PBEsol relaxations of the phases in our DFT code (93 atoms): 190 s on 8 vCPUs (AMD EPYC).", "PBEsol single points in our DFT code, with a search for lower electronic states (93 atoms): 116 s on 16 vCPUs (AMD EPYC).", "the phases, bands and saddle relaxed again in LDA, in our DFT code, with steps from PET-MAD (93 atoms): 1,124 s on 8 vCPUs (AMD EPYC).", "tighter LDA relaxations of the phases in our DFT code (93 atoms): 473 s on 8 vCPUs (Intel Xeon).", "LDA single points in our DFT code, with a search for lower electronic states (93 atoms): 95 s on 16 vCPUs (AMD EPYC).", "HSE06 single points in our DFT code, with a search for lower electronic states (93 atoms): 57 s on one H200.", "r²SCAN+rVV10 single points in our DFT code, with a search for lower electronic states, 2 runs (93 atoms): 137 to 464 s each on 16 vCPUs (AMD EPYC, Intel Xeon).", "HSE06 single points in our DFT code, with a search for lower electronic states (93 atoms): 15 s on one H100."]}